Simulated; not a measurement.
{"formula": "CaIrO3", "space_group": "Cmcm", "property": "electric field gradients and quadrupole couplings", "method": {"name": "r²SCAN", "program": "dft", "known_error": "These runs use the DFT code's usual PAW data, as the ground state did."}, "notes": ["The gradients are for atoms at rest. Vzz is the tensor's principal value of largest size. A coupling is the size of eQVzz/h, for the isotope's tabulated quadrupole moment Q (Stone, IAEA, INDC(NDS)-0833, 2021). A site's number counts its element's sites in the structure's order.", "Spin–orbit coupling is left out, which can move the gradients at and beside Ir. In our tests it moved some heavy elements' by next to nothing, and Bi's in Bi₂Se₃ by over half.", "The gradient at Ir depends on how its open d shell is filled, which spin–orbit coupling, left out here, can change. In our tests on four salts of Fe with nearly degenerate d orbitals, the splittings were mostly 1.6 to 3 times too large.", "The remaining notes are on the crystal's structure and ground state.", "Without a U, r²SCAN can turn an insulating oxide or halide with moments into a metal.", "The magnetic orders were compared without spin–orbit coupling, which is strong on Ir, and can change which is lowest.", "r²SCAN can give a metal moments that are too large, or that the real one lacks, and can choose the wrong order."], "caution": "Some of these results are doubtful; see the notes after them.", "values": {"sites": {"Ca": {"Vzz_1e21_V_per_m2": 0.87, "asymmetry": 0.0, "isotope": "43Ca", "quadrupole_coupling_size_MHz": 0.856, "highest_NQR_line_MHz": 0.183}, "Ir": {"Vzz_1e21_V_per_m2": -6.0, "asymmetry": 0.75, "Vzz_axis": "at 63° to its shortest bond (to O)", "isotope": "191Ir", "quadrupole_coupling_size_MHz": 118, "highest_NQR_line_MHz": 64.5}, "O1": {"Vzz_1e21_V_per_m2": 9.26, "asymmetry": 0.4, "isotope": "17O", "quadrupole_coupling_size_MHz": 5.73, "highest_NQR_line_MHz": 1.67}, "O2": {"Vzz_1e21_V_per_m2": -8.3, "asymmetry": 0.86, "isotope": "17O", "quadrupole_coupling_size_MHz": 5.14, "highest_NQR_line_MHz": 1.39}}}, "structure": {"cell": {"a": 3.17, "b": 9.777, "c": 7.288}, "sites": [["Ca", "4c", 0, 0.2483, 0.25], ["Ir", "4a", 0, 0, 0], ["O", "4c", 0, 0.9217, 0.25], ["O", "8f", 0, 0.3745, 0.5506]], "relaxed_in": "r²SCAN", "starting_structure": "a measured one from the Crystallography Open Database"}, "ground_state": {"method": "r²SCAN", "program": "dft", "energy_above_hull_meV_per_atom": 0, "magnetic_order": "antiferromagnetic", "kind_of_order_is_decided_in_this_method": false}, "notes_on_the_results": {"notes": ["By Löwdin's projections in the DFT code, Ir's d orbitals hold 7.05 electrons, and dxy + dx²−y² − (dxz + dyz)/2 − dz² is −0.29, with z along the axis of Vzz. These counts move charge from anions to cations, so they compare only between sites with like neighbours, and to about 0.03 electron. A positive imbalance makes Vzz more positive, but uneven p orbitals, which aren't counted, often outweigh it.", "The gradient at Ir is less sure than the known error says.", "At Ca, O1 and O2, a coarser mesh of k-points may change the gradient by up to a quarter, or by 0.04 × 10²¹ V/m² where it is small.", "The gradients are those of the magnetic state, whose order, uneven filling of the orbitals or slight distortion can give a site a gradient or an asymmetry that the structure's symmetry forbids. Where it makes a site's atoms differ, the largest is given. Vzz runs from +0.77 to +0.87 at Ca and from +8.78 to +9.26 at O1. An NQR line leaves out the hyperfine field of that order, which would split it.", "Where the asymmetry is near 1, Vzz's sign and axis say little.", "The remaining notes are on the crystal's structure and ground state.", "Learned potentials relaxed some other structures of this formula and put them higher, and DFT didn't calculate them, so one may still be lower.", "The magnetic order is undecided, since the lowest states are too close to rank with confidence."]}, "run_times": {"this_property": ["r²SCAN single point with electric field gradients (20 atoms, 900 k-points, spin-polarised): 2.0 min on 16 vCPUs (Intel Xeon).", "r²SCAN single point with electric field gradients on a coarser k-mesh as a check (20 atoms, 480 k-points, spin-polarised): 2.4 min on 16 vCPUs (Intel Xeon).", "r²SCAN single point (20 atoms, 432 k-points, spin-polarised): 61 s on 16 vCPUs (AMD EPYC).", "Together these used 86 vCPU-minutes."]}}